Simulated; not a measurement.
{"material": "P31c Si₃N₄(10-10) on Im-3m Fe(110)", "what": "A dielectric film's permittivity, and the inverse capacitance of its ideal interface, calculated in r²SCAN+rVV10", "check_against_measurements": "The interface capacitance from this method failed its check against measurements, so it is only an ideal, abrupt interface's and shouldn't be taken for a real device's. On six measured capacitors it did worse than guessing, being about 60 m²/F too low for two of amorphous Al₂O₃, for which sapphire stood in, and from 7 too low to 9 too high for the others. The permittivities were far better than guessing, but also missed the bars that were set beforehand: the static one through a few crystals with soft modes, and the electronic one narrowly.", "cell": {"method": "Both lattices are from r²SCAN+rVV10 in VASP, and the electrode is strained to fit the film. This is the pair's smallest fit, whose faces needn't be those that would grow. The learned potential PET-MAD, with D3's dispersion, relaxed 32 placings and chose the endings and how the two lie. The potential has no spin, so it held the electrode rigid, with stand-ins for any Fe or Co. r²SCAN+rVV10 in our DFT code then relaxed the stack to 0.01 eV/Å, within any symmetry that it nearly had, and with the electrode's last 3 Å held where that potential left it. In DFT the electrode started as a ferromagnet. It wasn't searched for unstable modes, and nothing tests whether the two would react.", "film": {"bulk_lattice_lengths_A": [7.744, 7.744, 5.614], "atoms": 112, "thickness_between_outer_atoms_A": 26.9, "plane_at_the_interface_before_relaxing": "3 N"}, "electrode": {"bulk_lattice_lengths_A": [2.855, 2.855, 2.855], "atoms": 40, "thickness_between_outer_atoms_A": 8.4, "plane_at_the_interface_before_relaxing": "8 Fe", "strain_in_the_plane": "−1.7% and −4.1%"}, "shortest_distance_across": "1.96 Å, from the electrode's Fe to the film's N"}, "definitions": "The permittivity is along the film's normal. For a film of thickness t, 1/C per area is t/(ε ε₀) plus this one interface's inverse capacitance, and a capacitor's other interface adds its own. t counts from where the film would begin if all its atoms had the density of its middle, and each Å by which that plane is moved into the film adds 11.29/ε m²/F. A negative value only means that the film acts thinner than t. The added oxide thickness is the same quantity in Å of SiO₂. The electrode's imperfect screening is included. A small part of that, the Fermi level's rise within its bands, was worked out from its levels outside the program. Here t counts from 1.20 Å above the electrode's highest atom. Our DFT code's own output counts t from the input's dielectric_boundary, midway between the two sides, and lacks that small part, so it prints another value.", "with_relaxed_ions": {"method": "r²SCAN+rVV10, on 5×4 k-points with 0.15 eV of Gaussian smearing. A charged sheet over the film draws in 3×10¹² electrons per cm², and the values come from a straight line through the potential's change in the film. The ions relax in its field, at 0 K, with the film free along its normal and in shear but clamped in its plane. Constant forces cancel those that the first relaxation left.", "program": "Our DFT code (PAW, 500 eV)", "known_error": "The permittivity was a median of 4% from measurements at room temperature, on 39 crystals, but four of the five measured above 30 came out 18 to 110% too high. The inverse capacitance failed its check, and in trials on about 40 stacks a thicker film, a tighter relaxation or an electrode's finer k-mesh moved it by up to 0.8 m²/F, but for one that then fell into another structure.", "moment_of_the_cell_bohr_magnetons": 106.8, "errors_from_the_lines_bend_and_any_leak_alone": {"permittivity": 0.007, "inverse_capacitance_m2_per_F": 0.02}, "static_permittivity": 7.84, "inverse_interface_capacitance_m2_per_F": -0.9, "added_oxide_thickness_A": -0.3}, "with_frozen_ions": {"method": "r²SCAN+rVV10, on 5×4 k-points with 0.15 eV of Gaussian smearing. A charged sheet over the film draws in 3×10¹² electrons per cm², and the values come from a straight line through the potential's change in the film. The ions are frozen.", "program": "Our DFT code (PAW, 500 eV)", "known_error": "The permittivity was 5% too high on average, against 36 measured crystals. This inverse capacitance wasn't compared with measurements. A k-mesh twice as fine moved it by up to 0.3 m²/F on ten electrodes. VASP repeated it within 0.5 on five of the six stacks that had a value in both codes.", "moment_of_the_cell_bohr_magnetons": 106.8, "errors_from_the_lines_bend_and_any_leak_alone": {"permittivity": 0.003, "inverse_capacitance_m2_per_F": 0.03}, "electronic_permittivity": 4.07, "inverse_interface_capacitance_m2_per_F": -1.8, "added_oxide_thickness_A": -0.6}, "bulk_crystal": {"method": "The dielectric response of the film's bulk crystal in r²SCAN+rVV10, along the film's normal, at 0 K and in a fixed cell", "program": "our DFT code", "known_error": "Against measurements, the electronic value was 5% too high on average (41 crystals). The static one was a median of 5% off (43), but up to 60% too high where a mode is soft, and over three times too high in rutile.", "pressure_at_this_lattice_GPa": 0.0, "static_permittivity": 7.84, "electronic_permittivity": 4.07}, "structure": {"about": "As relaxed above. The first 112 atoms are the film's.", "cell_in_the_plane_A": [[5.614, 0.0], [0.0, 7.744]], "symbols": "N N N Si Si Si Si N N N N N Si Si Si Si N N N N N Si Si Si Si N N N N N N Si Si Si Si N N N N N Si Si Si Si N N N N N Si Si Si Si N N N N N N Si Si Si Si N N N N N Si Si Si Si N N N N N Si Si Si Si N N N N N N Si Si Si Si N N N N N Si Si Si Si N N N N N Si Si Si Si N N N Fe Fe Fe Fe Fe Fe Fe Fe Fe Fe Fe Fe Fe Fe Fe Fe Fe Fe Fe Fe Fe Fe Fe Fe Fe Fe Fe Fe Fe Fe Fe Fe Fe Fe Fe Fe Fe Fe Fe Fe", "positions_A": "2.87 0.05 42.03; 0.98 2.35 42.63; 1.57 5.15 42.46; 0.79 3.85 41.93; 1.94 1.41 41.73; 1.83 6.40 41.42; 4.23 7.40 40.78; 0.21 6.62 40.54; 3.09 6.23 40.23; 5.54 3.82 40.40; 1.61 1.61 40.06; 4.34 1.16 39.88; 5.67 2.26 39.60; 5.66 5.25 39.35; 2.87 1.30 38.94; 2.87 6.06 38.57; 1.52 5.00 38.37; 4.43 5.46 38.09; 2.60 7.67 37.96; 0.24 2.62 37.92; 3.06 2.60 37.82; 1.65 3.53 37.46; 4.50 2.52 36.86; 4.56 5.44 36.36; 2.90 0.16 36.28; 4.42 0.99 36.04; 3.13 6.25 35.78; 1.70 3.82 35.76; 4.53 3.83 35.75; 0.31 6.28 35.73; 1.62 0.97 35.44; 5.70 0.17 35.20; 1.73 5.45 35.18; 1.72 2.51 34.63; 4.53 3.51 34.05; 0.30 2.58 33.64; 3.11 2.62 33.62; 5.38 -0.05 33.51; 1.62 5.52 33.44; 4.43 4.98 33.13; 5.70 6.13 32.86; 5.69 1.30 32.48; 2.89 5.18 32.31; 2.89 2.26 31.93; 1.61 1.11 31.66; 4.42 1.64 31.36; 2.57 3.83 31.28; 0.31 6.49 31.18; 3.11 6.46 31.16; 1.73 7.39 30.74; 4.53 6.38 30.17; 4.53 1.59 29.62; 2.89 4.05 29.59; 4.42 4.86 29.35; 3.11 2.41 29.06; 1.73 7.70 29.04; 4.54 7.70 29.05; 0.30 2.41 29.03; 1.61 4.86 28.74; 5.70 4.05 28.50; 1.73 1.59 28.47; 1.73 6.38 27.92; 4.53 7.39 27.35; 0.30 6.46 26.93; 3.11 6.49 26.91; 5.38 3.83 26.81; 1.61 1.64 26.73; 4.42 1.11 26.43; 5.70 2.26 26.16; 5.69 5.18 25.77; 2.89 1.30 25.61; 2.89 6.13 25.23; 1.61 4.99 24.96; 4.42 5.51 24.65; 2.58 7.70 24.57; 0.30 2.62 24.47; 3.11 2.58 24.45; 1.73 3.51 24.04; 4.53 2.51 23.46; 4.53 5.46 22.91; 2.89 0.18 22.89; 4.42 0.98 22.64; 3.11 6.28 22.36; 1.73 3.83 22.35; 4.54 3.83 22.33; 0.30 6.28 22.32; 1.61 0.98 22.04; 5.70 0.18 21.78; 1.72 5.46 21.77; 1.73 2.52 21.23; 4.53 3.51 20.63; 0.32 2.59 20.24; 3.10 2.62 20.20; 5.40 7.70 20.09; 1.60 5.51 20.04; 4.41 4.99 19.71; 0.08 6.13 19.43; 0.13 1.31 19.07; 2.87 5.21 18.92; 2.87 2.25 18.51; 1.61 1.11 18.17; 4.47 1.75 17.99; 2.54 3.85 17.88; 0.28 6.44 17.73; 3.07 6.49 17.78; 1.68 7.37 17.13; 4.47 6.39 16.78; 4.60 1.63 16.30; 2.83 4.02 16.21; 4.27 4.99 15.74; 3.15 2.38 15.71; 4.47 0.02 15.74; 1.61 6.71 6.00; 3.02 6.71 8.08; 1.61 6.71 10.14; 2.99 6.72 12.17; 1.59 6.72 14.43; 1.61 2.84 6.00; 3.02 2.84 8.08; 1.61 2.83 10.15; 3.01 2.85 12.19; 1.65 2.85 14.33; 3.02 0.90 6.00; 4.42 0.90 8.08; 3.01 0.90 10.15; 4.42 0.90 12.21; 2.98 0.84 14.33; 4.42 6.71 6.00; 0.21 6.71 8.08; 4.42 6.71 10.14; 0.24 6.72 12.19; 4.44 6.67 14.11; 3.02 4.77 6.00; 4.42 4.77 8.08; 3.01 4.77 10.13; 4.44 4.78 12.16; 2.96 4.88 14.08; 4.42 2.84 6.00; 0.21 2.84 8.08; 4.42 2.83 10.15; 0.22 2.83 12.22; 4.47 2.86 14.21; 0.21 0.90 6.00; 1.61 0.90 8.08; 0.22 0.90 10.15; 1.61 0.91 12.24; 0.23 0.89 14.35; 0.21 4.77 6.00; 1.61 4.77 8.08; 0.22 4.77 10.13; 1.58 4.77 12.18; 0.22 4.76 14.38"}, "run_times": ["structure search with the learned potential PET-MAD and D3 (152 atoms): 476 s on 16 vCPUs (AMD EPYC).", "r²SCAN+rVV10 relaxation of the stack in our DFT code (152 atoms): 855 s on 32 vCPUs (AMD EPYC).", "r²SCAN+rVV10 gating of the stack with frozen ions in our DFT code (152 atoms): 1,175 s on 32 vCPUs (AMD EPYC).", "r²SCAN+rVV10 gating of the stack with relaxed ions in our DFT code (152 atoms): 5,432 s on 60 vCPUs (Intel Xeon).", "r²SCAN+rVV10 dielectric response of the bulk crystal in our DFT code (28 atoms): 87 s on 16 vCPUs (AMD EPYC)."]}